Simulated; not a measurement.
{"formula": "Sm2SiO4Se", "space_group": "Pbcm", "property": "phonon spectrum", "method": {"name": "harmonic phonons by finite displacements in r²SCAN", "program": "Our DFT code for the forces and phonopy 4.13 for the interpolation, with our own scripts for the force constants and sums", "known_error": "In our tests of r²SCAN on insulators without moments, the highest optical frequency at Γ, without any longitudinal shift, was typically 1.3% from the measured one (91 crystals) and the entropy at 298 K 1.2% (62), with nine in ten within about 6 and 4%, but one soft polar mode was 30% too low."}, "notes": ["The force constants are from frozen waves at 8 distinct wavevectors, on a superlattice that is at least 12 Å across.", "The LO–TO splitting is from Born charges and ε∞ found by perturbation theory in our DFT code with r²SCAN.", "The optical frequencies at Γ are without the shift of the longitudinal modes.", "The sums over the modes are given whether or not the crystal survives to each temperature, and leave out anharmonicity and thermal expansion.", "The sums also lack the part of the 4f electrons that are held in the core.", "An instability between the calculated wavevectors could be missed, as could a weak one to a uniform strain.", "The Debye temperature is that of a Debye spectrum with the same mean frequency, and can lie far from the usual one, which rests on the sound waves.", "The dispersion's lines are in the reciprocal axes of the conventional cell, and run from Γ up to the wave that doubles the primitive cell. A point with * is interpolated, which is least sure for the lowest branches, and can make a real mode imaginary. At ζ = 0 the longitudinal modes have their shift for that direction. Only the lowest and the highest modes are listed, and … stands for the rest.", "Wavevectors q are in the reciprocal axes of the conventional cell.", "Our tests of these vibrations against measurement had no crystal with a partly filled 4f shell in the core.", "The remaining notes are on the crystal's structure and ground state.", "Sm is calculated as trivalent, with its 4f electrons held in the core, so their moment and levels are left out. Its PAW file is pslibrary's, regenerated with an added f projector that was set by agreement with VASP.", "Sm's empty 4f level may really lie below the conduction band, and narrow the gap.", "The gap in r²SCAN is usually too narrow, unless a real 4f level lies inside it."], "values": {"has_imaginary_modes": false, "highest_frequency_cm-1": 994, "optical_frequencies_at_gamma_cm-1": [44, 57, 57, 65, 66, 78, 90, 97, 101, 105, 107, 112, 114, 114, 115, 121, 129, 131, 132, 132, 133, 134, 138, 139, 141, 153, 154, 156, 165, 169, 169, 179, 185, 213, 227, 227, 234, 239, 253, 256, 258, 262, 264, 265, 273, 279, 286, 287, 289, 298, 315, 319, 320, 320, 343, 362, 362, 367, 375, 377, 394, 422, 443, 455, 457, 465, 473, 506, 520, 528, 530, 532, 551, 557, 559, 561, 585, 832, 832, 840, 843, 844, 848, 858, 869, 918, 919, 925, 925, 928, 931, 933, 967], "highest_longitudinal_frequency_at_gamma_cm-1": 986, "frequencies_at_zone_boundary_cm-1": {"q = (0, 0, 1/2)": [42, 42, 43, 43, 56, 56, 67, 67, 84, 84, 98, 98, 99, 99, 108, 108, 121, 121, 125, 125, 129, 129, 131, 131, 146, 146, 148, 148, 154, 154, 167, 167, 169, 169, 174, 174, 222, 222, 234, 234, 242, 242, 260, 260, 264, 264, 281, 281, 283, 283, 296, 296, 310, 310, 319, 319, 330, 330, 362, 362, 372, 372, 386, 386, 443, 443, 461, 461, 465, 465, 517, 517, 525, 525, 552, 552, 559, 559, 575, 575, 837, 837, 841, 841, 856, 856, 859, 859, 923, 923, 926, 926, 930, 930, 961, 961], "q = (1/2, 0, 0)": [42, 43, 56, 59, 65, 70, 73, 79, 81, 82, 86, 86, 111, 112, 122, 123, 125, 128, 130, 132, 135, 136, 137, 144, 146, 149, 150, 157, 160, 167, 167, 168, 170, 191, 199, 206, 211, 223, 225, 236, 238, 251, 254, 262, 263, 263, 263, 267, 282, 287, 292, 301, 306, 311, 316, 325, 327, 347, 357, 360, 365, 374, 375, 381, 425, 433, 434, 451, 460, 476, 486, 514, 528, 535, 536, 557, 566, 582, 586, 590, 832, 834, 839, 843, 847, 848, 859, 863, 906, 919, 919, 924, 925, 942, 946, 994], "q = (1/2, 0, 1/2)": [45, 45, 64, 64, 67, 67, 78, 78, 81, 81, 94, 94, 111, 111, 118, 118, 124, 124, 133, 133, 136, 136, 138, 138, 149, 149, 160, 160, 160, 160, 171, 171, 180, 180, 191, 191, 219, 219, 231, 231, 244, 244, 257, 257, 264, 264, 270, 270, 288, 288, 300, 300, 306, 306, 316, 316, 335, 335, 363, 363, 366, 366, 379, 379, 430, 430, 447, 447, 465, 465, 498, 498, 532, 532, 549, 549, 576, 576, 586, 586, 836, 836, 842, 842, 848, 848, 857, 857, 911, 911, 922, 922, 936, 936, 966, 966], "q = (0, 1/2, 0)": [54, 54, 66, 66, 72, 72, 91, 91, 96, 96, 98, 98, 98, 98, 103, 103, 108, 108, 121, 121, 129, 129, 131, 131, 138, 138, 139, 139, 154, 154, 165, 165, 170, 170, 172, 172, 228, 228, 245, 245, 247, 247, 262, 262, 262, 262, 274, 274, 282, 282, 288, 288, 315, 315, 323, 323, 324, 324, 349, 349, 369, 369, 379, 379, 444, 444, 462, 462, 486, 486, 512, 512, 521, 521, 542, 542, 560, 560, 577, 577, 835, 835, 842, 842, 845, 845, 883, 883, 914, 914, 924, 924, 934, 934, 957, 957], "q = (1/2, 1/2, 0)": [60, 60, 65, 65, 72, 72, 87, 87, 95, 95, 97, 97, 103, 103, 109, 109, 120, 120, 129, 129, 135, 135, 145, 145, 147, 147, 160, 160, 163, 163, 169, 169, 184, 184, 196, 196, 221, 221, 235, 235, 248, 248, 255, 255, 261, 261, 267, 267, 280, 280, 288, 288, 321, 321, 324, 324, 328, 328, 348, 348, 359, 359, 368, 368, 440, 440, 451, 451, 470, 470, 496, 496, 530, 530, 561, 561, 568, 568, 582, 582, 835, 835, 844, 844, 844, 844, 866, 866, 908, 908, 919, 919, 942, 942, 962, 962], "q = (0, 1/2, 1/2)": [60, 60, 60, 60, 77, 77, 77, 77, 92, 92, 92, 92, 102, 102, 102, 102, 121, 121, 121, 121, 132, 132, 132, 132, 144, 144, 144, 144, 155, 155, 155, 155, 171, 171, 171, 171, 239, 239, 239, 239, 252, 252, 252, 252, 267, 267, 267, 267, 285, 285, 285, 285, 318, 318, 318, 318, 336, 336, 336, 336, 377, 377, 377, 377, 452, 452, 452, 452, 499, 499, 499, 499, 534, 534, 534, 534, 568, 568, 568, 568, 838, 838, 838, 838, 863, 863, 863, 863, 919, 919, 919, 919, 946, 946, 946, 946], "q = (1/2, 1/2, 1/2)": [60, 60, 60, 60, 79, 79, 79, 79, 94, 94, 94, 94, 116, 116, 116, 116, 122, 122, 122, 122, 136, 136, 136, 136, 156, 156, 156, 156, 165, 165, 165, 165, 192, 192, 192, 192, 226, 226, 226, 226, 253, 253, 253, 253, 264, 264, 264, 264, 284, 284, 284, 284, 324, 324, 324, 324, 335, 335, 335, 335, 364, 364, 364, 364, 446, 446, 446, 446, 481, 481, 481, 481, 547, 547, 547, 547, 576, 576, 576, 576, 838, 838, 838, 838, 856, 856, 856, 856, 913, 913, 913, 913, 952, 952, 952, 952]}, "dispersion_cm-1": {"(ζ, 0, 0)": {"ζ = 0": [0, 0, 0, 44, 57, 57, 65, 66, 78, 90, 97, 101, 107, 112, 114, 114, 115, 115, "…", 925, 928, 931, 967, 986], "ζ = 1/4*": [36, 38, 44, 50, 62, 63, 65, 72, 73, 90, 101, 102, 107, 112, 113, "…", 925, 925, 926, 938, 953, 990], "ζ = 1/2": [42, 43, 56, 59, 65, 70, 73, 79, 81, 82, 86, 86, 111, 112, 122, "…", 924, 925, 942, 946, 994]}, "(0, ζ, 0)": {"ζ = 0": [0, 0, 0, 44, 57, 65, 66, 73, 78, 90, 97, 102, 105, 107, 112, 114, 114, "…", 925, 928, 931, 933, 977], "ζ = 1/4*": [33, 36, 58, 62, 66, 68, 72, 79, 81, 93, 94, 100, 105, 106, 106, "…", 926, 928, 933, 943, 969], "ζ = 1/2": [54, 54, 66, 66, 72, 72, 91, 91, 96, 96, 98, 98, 98, 98, 103, 103, 108, 108, 121, 121, 129, 129, 131, 131, 138, 138, 139, 139, 154, 154, "…", 883, 883, 914, 914, 923, 923, 934, 934, 957, 957]}, "(0, 0, ζ)": {"ζ = 0": [0, 0, 0, 56, 57, 57, 65, 66, 78, 90, 97, 101, 105, 107, 112, 114, 114, "…", 928, 931, 933, 953, 967], "ζ = 1/4*": [22, 22, 40, 53, 57, 61, 61, 65, 72, 94, 97, 100, 103, 103, 110, 113, "…", 928, 928, 932, 956, 965], "ζ = 1/2": [42, 42, 43, 43, 56, 56, 67, 67, 84, 84, 98, 98, 99, 99, 108, 108, 121, 121, 125, 125, 129, 129, 131, 131, 146, 146, 148, 148, 154, 154, "…", 859, 859, 923, 923, 926, 926, 930, 930, 961, 961]}}, "density_of_states": {"bin_width_cm-1": 50, "percent_of_modes": [1, 11, 15, 10, 5, 11, 7, 6, 2, 5, 4, 5, 0, 0, 0, 0, 5, 3, 6, 2]}, "mean_frequency_cm-1": 365, "mean_frequency_by_element_cm-1": {"Sm": 129, "Si": 587, "O": 485, "Se": 132}, "debye_temperature_of_the_mean_frequency_K": 700, "widest_gap_cm-1": 242, "branch_groups": [{"branches": 64, "range_cm-1": [0, 395], "kinetic_energy_percent": {"Sm": 37, "O": 37, "Se": 19}}, {"branches": 16, "range_cm-1": [422, 590], "kinetic_energy_percent": {"O": 84, "Si": 15}}, {"branches": 8, "range_cm-1": [832, 894], "kinetic_energy_percent": {"O": 80, "Si": 20}}, {"branches": 8, "range_cm-1": [906, 994], "kinetic_energy_percent": {"O": 55, "Si": 45}}], "zero_point_energy_meV_per_atom": 67.8, "vibrational_free_energy_meV_per_atom": {"50 K": 68, "100 K": 65, "200 K": 54, "298 K": 34, "600 K": -61, "1000 K": -241}, "vibrational_entropy_J_per_K_mol_atoms": {"50 K": 2.1, "100 K": 6.7, "200 K": 15.4, "298 K": 22.3, "600 K": 37.0, "1000 K": 49.1}, "isochoric_heat_capacity_J_per_K_mol_atoms": {"50 K": 4.2, "100 K": 9.5, "200 K": 15.6, "298 K": 18.9, "600 K": 22.8, "1000 K": 24.1}, "isochoric_specific_heat_at_298_K_J_per_g_K": 0.32, "mean_on_site_force_constant_N_per_m": {"Sm": 186, "Si": 721, "O": 276, "Se": 93}, "rms_displacement_along_one_axis_at_298_K_Å": {"Sm": 0.075, "Si": 0.061, "O": 0.076, "Se": 0.091}, "rms_displacement_along_one_axis_at_0_K_Å": {"Sm": 0.033, "Si": 0.039, "O": 0.053, "Se": 0.043}, "rms_displacement_by_axis_at_298_K_Å": {"Sm": {"a": 0.071, "b": 0.071, "c": 0.083}, "Si": {"a": 0.058, "b": 0.063, "c": 0.062}, "O": {"a": 0.075, "b": 0.077, "c": 0.077}, "Se": {"a": 0.087, "b": 0.099, "c": 0.086}}}, "structure": {"cell": {"a": 6.123, "b": 7.093, "c": 10.937}, "sites": [["Sm", "4c", 0.1079, 0.25, 0], ["Sm", "4d", 0.3705, 0.5332, 0.25], ["Si", "4c", 0.612, 0.25, 0], ["O", "8e", 0.2285, 0.573, 0.0323], ["O", "8e", 0.449, 0.2362, 0.6185], ["Se", "4d", 0.0773, 0.8842, 0.25]], "relaxed_in": "r²SCAN", "starting_structure": "a calculated one from the Materials Project"}, "ground_state": {"method": "r²SCAN", "program": "our DFT code", "energy_above_hull_meV_per_atom": 0, "magnetic_order_without_4f_moments": "none"}, "notes_on_the_results": {"notes": ["The zone's boundary is listed only where a wave doubles the cell. The softest mode there has 68% of its kinetic energy on Sm, 16% on Se and 11% on O, and moves the atoms mostly along b. Sm moves furthest."]}, "run_times": {"this_property": ["Our DFT code, r²SCAN single point (32 atoms, 32 k-points): 36 s on 4 vCPUs (AMD EPYC).", "Our DFT code, r²SCAN single point, 118 runs: from 20 s (32 atoms, 32 k-points) to 50 s (64 atoms, 16 k-points) on 16 vCPUs (AMD EPYC), summing to 69 min.", "Our DFT code, r²SCAN DFPT permittivity and Born charges with their ground state (32 atoms, 24 k-points, 192-point k-mesh for the field's response in a reduced basis): 4.7 min on 16 vCPUs (AMD EPYC).", "phonopy, phonon spectrum and thermal properties from given force constants (32 atoms): 6 s on 4 vCPUs (AMD EPYC).", "phonopy, phonon density of states from given force constants (32 atoms): 3 s on 4 vCPUs (AMD EPYC).", "phonopy, phonon dispersion from given force constants (32 atoms): 2 s on 4 vCPUs (AMD EPYC).", "Together these used 20 vCPU-hours."]}}